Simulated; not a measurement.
{"formula": "La2Rh3AgSn4", "space_group": "P-4m2", "property": "plasma frequency and Fermi velocity", "method": {"name": "r²SCAN", "program": "The DFT code and BoltzTraP2 26.3.1", "known_error": "In our tests on 28 metals, its plasma frequencies missed the measured ones by 13% in the median and were mostly too high, most of all in the magnets Fe and FeSn, at 1.7 and 2.6 times the measured."}, "notes": ["BoltzTraP2 interpolated the bands from 228 irreducible k-points. The sums over the Fermi surface are at 300 K, without spin–orbit coupling. The plasma frequency is Drude's, unscreened. All electrons are taken to have one mean free path λ, which isn't calculated. Correlations that make electrons heavier are left out."], "values": {"plasma_frequency_eV": 4.02, "rms_fermi_velocity_1e5_m_per_s": 4.56, "resistivity_times_mean_free_path_1e-16_ohm_m2": 14.5, "lowest_plasma_frequency_eV": 2.85, "highest_plasma_frequency_eV": 4.49, "resistivity_times_mean_free_path_along_best_axis_1e-16_ohm_m2": 11.7, "resistivity_times_mean_free_path_along_worst_axis_1e-16_ohm_m2": 27.8}, "structure": {"cell": {"a": 4.595, "c": 10.652}, "sites": [["La", "2g", 0, 0.5, 0.2521], ["Rh", "1a", 0, 0, 0], ["Rh", "2g", 0, 0.5, 0.6245], ["Ag", "1b", 0.5, 0.5, 0], ["Sn", "1c", 0.5, 0.5, 0.5], ["Sn", "1d", 0, 0, 0.5], ["Sn", "2g", 0, 0.5, 0.8661]], "relaxed_in": "r²SCAN", "starting_structure": "a calculated one from the Alexandria database"}, "ground_state": {"method": "r²SCAN", "program": "dft", "energy_above_hull_meV_per_atom": 39, "magnetic_order": "none"}, "notes_on_the_results": {"notes": ["The plasma frequency is 4.49 eV in the ab plane and 2.85 along c, with a root mean square of 4.02. On their own k-mesh, these sums have 0.67 states per eV and atom at the Fermi level.", "The resistivity times λ is 11.7 × 10⁻¹⁶ Ω m² in the ab plane and 27.8 along c, with a harmonic mean of 14.5."]}, "run_times": {"this_property": ["r²SCAN single point with band energies (10 atoms, 196 k-points, bands at 40 k-points): 27 s on 4 vCPUs (AMD EPYC).", "r²SCAN single point with band energies, 4 runs (10 atoms, 196 k-points): from 13 s (bands at 105 k-points) to 42 s (bands at 320 k-points) on 16 vCPUs (AMD EPYC), summing to 1.9 min.", "BoltzTraP2, band interpolation and Boltzmann transport, 3 runs (10 atoms, 8 bands): from 5 s (40 irreducible k-points) to 10 s (228 irreducible k-points) on 4 vCPUs (AMD EPYC), summing to 20 s.", "Together these used 33 vCPU-minutes."]}}